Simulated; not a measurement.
{"series": "added F, on bare Co(0001)", "what_changes": "the coverage", "about": "These values are gathered from the members' own records, and the series may have further members that aren't given here. A pair of members is compared in the methods that have both. The methods disagree on it if two put it in opposite orders, each by more than any stated margin, and it's otherwise too close to tell if one is within that margin. Signs are counted likewise. A percentage is null where the mean size is within the margin. Agreement between methods doesn't show that they're right.", "quantities": [{"quantity": "the mean energy of 1/2 F₂(g) → F(surface), in eV", "methods_and_checks": ["r²SCAN+rVV10, on the lowest structures that a search on learned potentials and DFT's relaxations found. A mean or a change counts from the starting surface. The cell keeps the untreated lattice, so a modified layer can be strained. Energies have no zero-point, thermal or spin–orbit terms, and none is a barrier. Against measurements, r²SCAN+rVV10 overbound atoms on metals by a mean 12% of their bonds (28% for halogens), where RPBE erred by 5%, and its shifts of levels were off by 38%. Both missed our marks."], "members": [{"member": "1.6 per nm², or 1/12 for each (1×1) cell of the unreconstructed face", "note": "The added atoms lie on the surface, and break none of its back bonds. Its own record lists a doubt.", "r²SCAN+rVV10": -3.71, "RPBE": -2.86, "rev-vdW-DF2": -3.21}, {"member": "4.8 per nm², or 1/4 for each (1×1) cell of the unreconstructed face", "note": "The added atoms lie on the surface, and break none of its back bonds. Its own record lists a doubt.", "r²SCAN+rVV10": -3.75, "RPBE": -2.85, "rev-vdW-DF2": -3.2}, {"member": "6.3 per nm², or 1/3 for each (1×1) cell of the unreconstructed face", "note": "The added atoms lie on the surface, and break none of its back bonds. Its own record lists a doubt.", "r²SCAN+rVV10": -3.73, "RPBE": -2.81, "rev-vdW-DF2": -3.17}, {"member": "9.5 per nm², or 1/2 for each (1×1) cell of the unreconstructed face", "note": "The added atoms lie on the surface, and break none of its back bonds. Its own record lists a doubt.", "r²SCAN+rVV10": -3.69, "RPBE": -2.76, "rev-vdW-DF2": -3.13}, {"member": "14.3 per nm², or 3/4 for each (1×1) cell of the unreconstructed face", "note": "The added atoms lie on the surface, and break none of its back bonds.", "r²SCAN+rVV10": -3.51, "RPBE": -2.54, "rev-vdW-DF2": -2.94}, {"member": "19.0 per nm², or 1 for each (1×1) cell of the unreconstructed face", "note": "Back bonds broken in the cell: 29. Added atoms that lie beneath a neighbour: 7. Atoms other than H, N, O, S and halogens that lie over 1.2 Å from the starting places that they best match: 5 Co (up to 3.8 Å; 3 lifted by over 1.5 Å, and at most 3.0). New bonds among the surface's own atoms: 3 Co–Co.", "r²SCAN+rVV10": -3.41, "RPBE": -2.49, "rev-vdW-DF2": -2.68}, {"member": "28.5 per nm², or 3/2 for each (1×1) cell of the unreconstructed face", "note": "Back bonds broken in the cell: 49. Added atoms that lie beneath a neighbour: 11. Atoms other than H, N, O, S and halogens that lie over 1.2 Å from the starting places that they best match: 8 Co (up to 5.0 Å; 6 lifted by over 1.5 Å, and at most 4.9). With so many moved, another matching of the atoms could give far fewer broken and new bonds. New bonds among the surface's own atoms: 3 Co–Co. Its own record lists a doubt.", "r²SCAN+rVV10": -3.41, "RPBE": -2.53, "rev-vdW-DF2": -2.68}], "agreement": {"margin": 0.03, "RPBE against r²SCAN+rVV10": {"on_each_member's_sign": {"agree": 7, "disagree": 0}, "on_each_pair's_order": {"agree": 15, "disagree": 0, "too_close_to_tell": 6}, "mean_difference": 0.91, "mean_absolute_difference_as_percent_of_the_mean_size": 25.3, "mean_absolute_difference_in_changes_between_members_as_percent_of_their_mean_size": 25.8}, "rev-vdW-DF2 against r²SCAN+rVV10": {"on_each_member's_sign": {"agree": 7, "disagree": 0}, "on_each_pair's_order": {"agree": 16, "disagree": 0, "too_close_to_tell": 5}, "mean_difference": 0.6, "mean_absolute_difference_as_percent_of_the_mean_size": 16.7, "mean_absolute_difference_in_changes_between_members_as_percent_of_their_mean_size": 57.0}}}, {"quantity": "the change of the work function, in eV", "methods_and_checks": [{"for": ["1.6 per nm², or 1/12 for each (1×1) cell of the unreconstructed face", "4.8 per nm², or 1/4 for each (1×1) cell of the unreconstructed face", "6.3 per nm², or 1/3 for each (1×1) cell of the unreconstructed face", "9.5 per nm², or 1/2 for each (1×1) cell of the unreconstructed face", "14.3 per nm², or 3/4 for each (1×1) cell of the unreconstructed face"], "about": "r²SCAN+rVV10, on the lowest structures that a search on learned potentials and DFT's relaxations found. A mean or a change counts from the starting surface. The cell keeps the untreated lattice, so a modified layer can be strained. Energies have no zero-point, thermal or spin–orbit terms, and none is a barrier. Against measurements, r²SCAN+rVV10 overbound atoms on metals by a mean 12% of their bonds (28% for halogens), where RPBE erred by 5%, and its shifts of levels were off by 38%. Both missed our marks."}, {"for": ["19.0 per nm², or 1 for each (1×1) cell of the unreconstructed face", "28.5 per nm², or 3/2 for each (1×1) cell of the unreconstructed face"], "about": "r²SCAN+rVV10, on the lowest structures that a search on learned potentials and DFT's relaxations found. A mean or a change counts from the starting surface. The cell keeps the untreated lattice, so a modified layer can be strained. Energies have no zero-point, thermal or spin–orbit terms, and none is a barrier. Against measurements, r²SCAN+rVV10 overbound atoms on metals by a mean 12% of their bonds (28% for halogens), where RPBE erred by 5%, and its shifts of levels were off by 38%. Both missed our marks. A rebuilt layer's shift of levels depends on the structure that its search ended in, which all the methods share. In 76 such layers a second search moved it by a mean 22% (0.24 eV) in r²SCAN+rVV10, and by up to 2 eV, with a change of sign. It moved 78 plain overlayers' shifts by a mean 4%, and seven of those by 0.05 to 0.5 eV."}], "members": [{"member": "1.6 per nm², or 1/12 for each (1×1) cell of the unreconstructed face", "note": "Its own record lists a doubt.", "r²SCAN+rVV10": 0.14, "RPBE": 0.11, "rev-vdW-DF2": 0.12}, {"member": "4.8 per nm², or 1/4 for each (1×1) cell of the unreconstructed face", "note": "Its own record lists a doubt.", "r²SCAN+rVV10": 0.55, "RPBE": 0.48, "rev-vdW-DF2": 0.49}, {"member": "6.3 per nm², or 1/3 for each (1×1) cell of the unreconstructed face", "note": "Its own record lists a doubt.", "r²SCAN+rVV10": 0.79, "RPBE": 0.7, "rev-vdW-DF2": 0.72}, {"member": "9.5 per nm², or 1/2 for each (1×1) cell of the unreconstructed face", "note": "Its own record lists a doubt.", "r²SCAN+rVV10": 1.19, "RPBE": 1.06, "rev-vdW-DF2": 1.08}, {"member": "14.3 per nm², or 3/4 for each (1×1) cell of the unreconstructed face", "r²SCAN+rVV10": 1.87, "RPBE": 1.69, "rev-vdW-DF2": 1.71}, {"member": "19.0 per nm², or 1 for each (1×1) cell of the unreconstructed face", "r²SCAN+rVV10": 0.47, "RPBE": 0.49, "rev-vdW-DF2": 0.56}, {"member": "28.5 per nm², or 3/2 for each (1×1) cell of the unreconstructed face", "note": "Its own record lists a doubt.", "r²SCAN+rVV10": 0.95, "RPBE": 0.68, "rev-vdW-DF2": 0.6}], "agreement": {"margin": 0.03, "RPBE against r²SCAN+rVV10": {"on_each_member's_sign": {"agree": 7, "disagree": 0}, "on_each_pair's_order": {"agree": 19, "disagree": 0, "too_close_to_tell": 2}, "mean_difference": -0.107, "mean_absolute_difference_as_percent_of_the_mean_size": 13.3, "mean_absolute_difference_in_changes_between_members_as_percent_of_their_mean_size": 17.5}, "rev-vdW-DF2 against r²SCAN+rVV10": {"on_each_member's_sign": {"agree": 7, "disagree": 0}, "on_each_pair's_order": {"agree": 19, "disagree": 2}, "mean_difference": -0.0971, "mean_absolute_difference_as_percent_of_the_mean_size": 14.4, "mean_absolute_difference_in_changes_between_members_as_percent_of_their_mean_size": 23.5}}}, {"quantity": "the energy to take off Co(g), in eV", "methods_and_checks": ["r²SCAN+rVV10. Each value is one local removal from the lowest structure that a search found, with ligands from within 5 Å. What stays behind was only relaxed, so a value is an upper bound, and can jump by several eV between members with the atom that was within reach and how well its hole heals. All the methods share those structures, so their agreement doesn't make such a jump a trend in etching. None has been checked against a measurement. The cell keeps the untreated lattice, so a modified layer can be strained. Energies have no zero-point, thermal or spin–orbit terms, and none is a barrier."], "members": [{"member": "1.6 per nm², or 1/12 for each (1×1) cell of the unreconstructed face", "note": "Bonds cut: 9 Co–Co and 1 Co–F. Its own record lists a doubt.", "r²SCAN+rVV10": 6.01, "RPBE": 5.17, "rev-vdW-DF2": 6.14}, {"member": "4.8 per nm², or 1/4 for each (1×1) cell of the unreconstructed face", "note": "Bonds cut: 9 Co–Co and 3 Co–F. Its own record lists a doubt.", "r²SCAN+rVV10": 5.76, "RPBE": 4.53, "rev-vdW-DF2": 5.56}, {"member": "6.3 per nm², or 1/3 for each (1×1) cell of the unreconstructed face", "note": "Bonds cut: 9 Co–Co and 1 Co–F. Its own record lists a doubt.", "r²SCAN+rVV10": 5.74, "RPBE": 4.93, "rev-vdW-DF2": 5.97}, {"member": "9.5 per nm², or 1/2 for each (1×1) cell of the unreconstructed face", "note": "Bonds cut: 9 Co–Co and 1 Co–F. Its own record lists a doubt.", "r²SCAN+rVV10": 5.65, "RPBE": 4.82, "rev-vdW-DF2": 5.88}, {"member": "14.3 per nm², or 3/4 for each (1×1) cell of the unreconstructed face", "note": "Bonds cut: 9 Co–Co and 2 Co–F.", "r²SCAN+rVV10": 5.43, "RPBE": 4.54, "rev-vdW-DF2": 5.65}, {"member": "19.0 per nm², or 1 for each (1×1) cell of the unreconstructed face", "note": "Bonds cut: 6 Co–Co and 2 Co–F.", "r²SCAN+rVV10": 4.59, "RPBE": 3.89, "rev-vdW-DF2": 4.81}, {"member": "28.5 per nm², or 3/2 for each (1×1) cell of the unreconstructed face", "note": "Bonds cut: 6 Co–F. Its own record lists a doubt.", "r²SCAN+rVV10": 6.74, "RPBE": 5.66, "rev-vdW-DF2": 6.23}], "agreement": {"margin": 0.03, "all methods": {"on_each_member's_sign": {"agree": 7, "disagree": 0}, "on_each_pair's_order": {"agree": 18, "disagree": 2, "too_close_to_tell": 1}}, "RPBE against r²SCAN+rVV10": {"on_each_member's_sign": {"agree": 7, "disagree": 0}, "on_each_pair's_order": {"agree": 18, "disagree": 1, "too_close_to_tell": 2}, "mean_difference": -0.911, "mean_absolute_difference_as_percent_of_the_mean_size": 16.0, "mean_absolute_difference_in_changes_between_members_as_percent_of_their_mean_size": 28.4}, "rev-vdW-DF2 against r²SCAN+rVV10": {"on_each_member's_sign": {"agree": 7, "disagree": 0}, "on_each_pair's_order": {"agree": 18, "disagree": 2, "too_close_to_tell": 1}, "mean_difference": 0.0457, "mean_absolute_difference_as_percent_of_the_mean_size": 4.4, "mean_absolute_difference_in_changes_between_members_as_percent_of_their_mean_size": 41.1}}}, {"quantity": "the energy to take off CoF₂(g), in eV", "methods_and_checks": ["r²SCAN+rVV10. Each value is one local removal from the lowest structure that a search found, with ligands from within 5 Å. What stays behind was only relaxed, so a value is an upper bound, and can jump by several eV between members with the atom that was within reach and how well its hole heals. All the methods share those structures, so their agreement doesn't make such a jump a trend in etching. None has been checked against a measurement. The cell keeps the untreated lattice, so a modified layer can be strained. Energies have no zero-point, thermal or spin–orbit terms, and none is a barrier."], "members": [{"member": "4.8 per nm², or 1/4 for each (1×1) cell of the unreconstructed face", "note": "Bonds cut: 9 Co–Co and 5 Co–F. It had 2 of its 2 ligands already. Its own record lists a doubt.", "r²SCAN+rVV10": 4.97, "RPBE": 3.01, "rev-vdW-DF2": 4.42}, {"member": "6.3 per nm², or 1/3 for each (1×1) cell of the unreconstructed face", "note": "Bonds cut: 9 Co–Co and 5 Co–F. It had 2 of its 2 ligands already. Its own record lists a doubt.", "r²SCAN+rVV10": 4.72, "RPBE": 2.65, "rev-vdW-DF2": 4.11}, {"member": "9.5 per nm², or 1/2 for each (1×1) cell of the unreconstructed face", "note": "Bonds cut: 9 Co–Co and 5 Co–F. It had 1 of its 2 ligands, and took 1 from other atoms. With the rest in its lowest known form it would be 4.37 eV in r²SCAN+rVV10. Its own record lists a doubt.", "r²SCAN+rVV10": 4.7, "RPBE": 2.7, "rev-vdW-DF2": 4.22}, {"member": "14.3 per nm², or 3/4 for each (1×1) cell of the unreconstructed face", "note": "Bonds cut: 9 Co–Co and 5 Co–F. It had 2 of its 2 ligands already. Its own record lists a doubt.", "r²SCAN+rVV10": 3.58, "RPBE": 1.05, "rev-vdW-DF2": 2.93}, {"member": "19.0 per nm², or 1 for each (1×1) cell of the unreconstructed face", "note": "Bonds cut: 6 Co–Co and 6 Co–F. It had 2 of its 2 ligands, but by the net change it left 1 of those behind, and took 1 from other atoms.", "r²SCAN+rVV10": 3.79, "RPBE": 1.3, "rev-vdW-DF2": 2.89}, {"member": "28.5 per nm², or 3/2 for each (1×1) cell of the unreconstructed face", "note": "Bonds cut: 4 Co–F. It had 2 of its 2 ligands already. Its own record lists a doubt.", "r²SCAN+rVV10": 3.44, "RPBE": 2.02, "rev-vdW-DF2": 2.72}], "agreement": {"margin": 0.03, "all methods": {"on_each_member's_sign": {"agree": 6, "disagree": 0}, "on_each_pair's_order": {"agree": 11, "disagree": 3, "too_close_to_tell": 1}}, "RPBE against r²SCAN+rVV10": {"on_each_member's_sign": {"agree": 6, "disagree": 0}, "on_each_pair's_order": {"agree": 12, "disagree": 2, "too_close_to_tell": 1}, "mean_difference": -2.08, "mean_absolute_difference_as_percent_of_the_mean_size": 49.5, "mean_absolute_difference_in_changes_between_members_as_percent_of_their_mean_size": 60.2}, "rev-vdW-DF2 against r²SCAN+rVV10": {"on_each_member's_sign": {"agree": 6, "disagree": 0}, "on_each_pair's_order": {"agree": 13, "disagree": 1, "too_close_to_tell": 1}, "mean_difference": -0.652, "mean_absolute_difference_as_percent_of_the_mean_size": 15.5, "mean_absolute_difference_in_changes_between_members_as_percent_of_their_mean_size": 22.1}}}, {"quantity": "the energy to take off CoF₃(g), in eV", "methods_and_checks": ["r²SCAN+rVV10. Each value is one local removal from the lowest structure that a search found, with ligands from within 5 Å. What stays behind was only relaxed, so a value is an upper bound, and can jump by several eV between members with the atom that was within reach and how well its hole heals. All the methods share those structures, so their agreement doesn't make such a jump a trend in etching. None has been checked against a measurement. The cell keeps the untreated lattice, so a modified layer can be strained. Energies have no zero-point, thermal or spin–orbit terms, and none is a barrier."], "members": [{"member": "4.8 per nm², or 1/4 for each (1×1) cell of the unreconstructed face", "note": "Bonds cut: 9 Co–Co and 9 Co–F. It had none of its 3 ligands, and took 3 from other atoms. Its own record lists a doubt.", "r²SCAN+rVV10": 6.04, "RPBE": 3.71, "rev-vdW-DF2": 5.28}, {"member": "6.3 per nm², or 1/3 for each (1×1) cell of the unreconstructed face", "note": "Bonds cut: 9 Co–Co and 6 Co–F. It had 3 of its 3 ligands already. Its own record lists a doubt.", "r²SCAN+rVV10": 5.72, "RPBE": 3.31, "rev-vdW-DF2": 4.93}, {"member": "9.5 per nm², or 1/2 for each (1×1) cell of the unreconstructed face", "note": "Bonds cut: 9 Co–Co and 8 Co–F. It had 1 of its 3 ligands, and took 2 from other atoms. With the rest in its lowest known form it would be 5.20 eV in r²SCAN+rVV10. Its own record lists a doubt.", "r²SCAN+rVV10": 5.58, "RPBE": 3.05, "rev-vdW-DF2": 4.79}, {"member": "14.3 per nm², or 3/4 for each (1×1) cell of the unreconstructed face", "note": "Bonds cut: 9 Co–Co and 7 Co–F. It had 2 of its 3 ligands, and took 1 from other atoms. With the rest in its lowest known form it would be 3.67 eV in r²SCAN+rVV10. Its own record lists a doubt.", "r²SCAN+rVV10": 4.34, "RPBE": 1.21, "rev-vdW-DF2": 3.23}, {"member": "19.0 per nm², or 1 for each (1×1) cell of the unreconstructed face", "note": "Bonds cut: 5 Co–Co and 10 Co–F. It had 3 of its 3 ligands, but by the net change it left 2 of those behind, and took 2 from other atoms. With the rest in its lowest known form it would be 3.24 eV in r²SCAN+rVV10.", "r²SCAN+rVV10": 4.79, "RPBE": 1.46, "rev-vdW-DF2": 3.19}, {"member": "28.5 per nm², or 3/2 for each (1×1) cell of the unreconstructed face", "note": "Bonds cut: 4 Co–F. It had 3 of its 3 ligands already. Its own record lists a doubt.", "r²SCAN+rVV10": 3.63, "RPBE": 1.92, "rev-vdW-DF2": 2.72}], "agreement": {"margin": 0.03, "all methods": {"on_each_member's_sign": {"agree": 6, "disagree": 0}, "on_each_pair's_order": {"agree": 12, "disagree": 3}}, "RPBE against r²SCAN+rVV10": {"on_each_member's_sign": {"agree": 6, "disagree": 0}, "on_each_pair's_order": {"agree": 13, "disagree": 2}, "mean_difference": -2.57, "mean_absolute_difference_as_percent_of_the_mean_size": 51.3, "mean_absolute_difference_in_changes_between_members_as_percent_of_their_mean_size": 62.5}, "rev-vdW-DF2 against r²SCAN+rVV10": {"on_each_member's_sign": {"agree": 6, "disagree": 0}, "on_each_pair's_order": {"agree": 14, "disagree": 1}, "mean_difference": -0.993, "mean_absolute_difference_as_percent_of_the_mean_size": 19.8, "mean_absolute_difference_in_changes_between_members_as_percent_of_their_mean_size": 31.1}}}]}